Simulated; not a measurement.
{"formula": "Sr4Ag", "space_group": "Pm-3m", "property": "optical response and colour of a metal", "method": {"name": "r²SCAN", "program": "dft", "known_error": "In our tests on 21 metals, its reflectance near 633 nm missed the measured one by 4 percentage points in the median, but by 19 to 28 in copper, TiN and AuAl₂, and in an earlier test by 38 in VN."}, "notes": ["The spectrum is that of independent particles, without local fields or spin–orbit coupling. The free electrons' damping isn't calculated, but taken as 0.1 eV. The transitions between bands are smeared by 0.1 eV, and their lifetimes, which would smooth peaks and dips, are left out.", "A reflectance is a flat surface's at normal incidence, and the colour is that of its mirror reflection in daylight. They and ε are means over polarisations. The film is free-standing and has that mean ε, and the sunlight is AM1.5G. The sphere is far smaller than the wavelength, and a value for a range is a mean over photon energy.", "r²SCAN puts the filled d bands of Ag too high, so any transitions from them begin too low, in a true metal by some tenths of an eV. These are the figures of the magnetic order that is given, and can change much with that order. The plasma energy and colour can be far off if the moments are false.", "The lowest plasmon is taken as the first energy at which ε₁ rises through zero with an ε₂ under 2, or under 5 if that zero is sharp. The strongest peak of energy loss can lie far higher.", "The remaining notes are on the crystal's structure and ground state.", "r²SCAN can give a metal moments that are too large, or that the real one lacks, and can choose the wrong order."], "caution": "Some of these results are doubtful; see the notes after them.", "structure": {"cell": {"a": 6.295}, "sites": [["Sr", "1a", 0, 0, 0], ["Sr", "3c", 0, 0.5, 0.5], ["Ag", "1b", 0.5, 0.5, 0.5]], "relaxed_in": "r²SCAN", "starting_structure": "a calculated one from the Alexandria database"}, "values": {"unscreened_plasma_energy_of_free_electrons_eV": 3.17, "lowest_plasmon_eV": 4.12, "interband_onset_eV": null, "width_of_clear_window_above_plasmon_eV": 0.02, "reflectance_percent": {"450 nm": 56, "550 nm": 71, "633 nm": 71, "650 nm": 71}, "permittivity_at_633_nm": {"ε1": -8.8, "ε2": 6.1}, "interband_ε2": {"0.5 eV": 35, "0.75 eV": 27, "1 eV": 22, "1.25 eV": 19, "1.5 eV": 15, "2 eV": 5.4, "3 eV": 2.3, "5 eV": 1.3}, "plasmonic_quality_−ε1/ε2_at_633_nm": 1.4, "colour_CIELAB": {"L*": 87, "a*": -1, "b*": 13, "C*": 13}, "sunlight_absorbed_by_an_opaque_piece_percent": 34, "daylight_through_a_10_nm_film_percent": 62, "absorption_of_a_small_sphere_in_water_um2_per_um3": {"400 to 700 nm": 70, "700 to 1350 nm": 7.5}, "mean_interband_ε2_from_800_to_2500_nm": 23}, "ground_state": {"method": "r²SCAN", "program": "dft", "energy_above_hull_meV_per_atom": 33, "magnetic_order": "ferromagnetic"}, "notes_on_the_results": {"notes": ["With the transitions between bands, the lowest plasmon lies at 4.12 eV, where the mean ε₁ rises through zero and ε₂, with the free electrons' part, is 0.99.", "Up to 8 eV, the mean ε₂ of the transitions between bands has local peaks of 1.8 at 4.7 eV and 2.4 at 5.9 eV. It is already over 1 at 0.3 eV, the lowest energy that is looked at, so no onset is given. But it falls under 1 higher up. Counting only energies below 5 eV, it stays there longest from 3.78 eV, and that stretch ends at 4.14 eV. It stays under 1 from the plasmon up to 4.14 eV, which is a clear window of 0.02 eV, less than the transitions are smeared by.", "Between 0.5 and 5 eV, a small sphere of it in water absorbs with its most prominent peak at 2.92 eV, where its cross-section for each volume is 118 μm² per μm³ and ε is −2.8 + 2.4i. The sphere's plasmon needs ε₁ near −3.5 and a small ε₂."]}, "run_times": {"this_property": ["r²SCAN single point with independent-particle optics (5 atoms, 500 k-points, 118 bands, k·p interpolation between the k-points, spin-polarised): 1.9 min on 4 vCPUs (Intel Xeon)."]}}